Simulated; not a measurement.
{"formula": "SrAu2InGa", "space_group": "P4/nmm", "property": "Bader charges", "method": {"name": "r²SCAN, with Bader's analysis of the density", "program": "our DFT code", "known_error": "In our tests on over 100 crystals, our DFT code's and VASP's mean charges of an element differed by 0.01 e in the median, and by about 0.3 e at most, in perchlorates, where our DFT code's match a calculation with all the electrons."}, "notes": ["Sites are numbered by element in the order of the structure's list, and are given only where an element's atoms differ by 0.05 e or more.", "A Bader charge is not an oxidation state: in a salt it's usually smaller, and in an alloy it also counts how the atoms share the space.", "Our own script averages the atoms' charges, and gives any maximum of the density on a bond between two like atoms of a non-metal or metalloid to those atoms.", "Electrons between the atoms, as in an electride, count as an atom's unless the density has a maximum there.", "The values leave out spin–orbit coupling."], "structure": {"origin_choice": 2, "cell": {"a": 4.649, "c": 10.787}, "sites": [["Sr", "2c", 0.25, 0.25, 0.2594], ["Au", "2a", 0.75, 0.25, 0], ["Au", "2c", 0.25, 0.25, 0.6115], ["In", "2c", 0.25, 0.25, 0.8648], ["Ga", "2b", 0.75, 0.25, 0.5]], "relaxed_in": "r²SCAN", "starting_structure": "a calculated one from the Open Quantum Materials Database"}, "values": {"mean_charges_e": {"Sr": 1.45, "Au": -1.08, "In": 0.38, "Ga": 0.33}, "charges_of_unlike_sites_e": {"Au1": -0.9, "Au2": -1.25}, "mean_basin_volumes_Å3": {"Sr": 20.0, "Au": 28.4, "In": 22.1, "Ga": 17.8}}, "ground_state": {"method": "r²SCAN", "program": "our DFT code", "energy_above_hull_meV_per_atom": 38, "magnetic_order": "none"}, "run_times": {"this_property": ["Our DFT code, r²SCAN single point with Bader charges (10 atoms, 384 k-points): 42 s on 4 vCPUs (Intel Xeon)."]}}